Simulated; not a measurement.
{"material": "Pd(001) on Si₃N₄(10−10) (α-silicon nitride structure)", "family": "metal films on covalent crystals", "design": {"metal": "Pd(001)", "substrate": "alpha-Si3N4(10-10)"}, "interface": "Pd(001) on Si₃N₄(10−10) (α-silicon nitride structure)", "metal_structure": "fcc", "model": "A clean film on a clean face, at 0 K. It is strained to a common cell with at least six of its atoms to a layer, and never to a smaller one or a multiple of that, even where the two lattices match, so it usually meets the face at many different sites. The work of adhesion is the work to part them, or twice the metal's surface energy if that is less. The contact angle follows from it by the Young–Dupré equation.", "method": "r²SCAN+rVV10 with PAW, in the DFT code. The learned potential PET-MAD searched for the face's reconstruction and the film's placing, and DFT relaxed the lowest that it found, with the ceramic's lower half held and the film's outer layers rigid. There is no dipole correction. The search had left different reconstructions on the slab's top and its underside, and the film was laid on each. The first is the top's, and the second is the underside's, copied to the top. The work is counted from the more stable interface, which is the first, to the lower of the two bare slabs and of the two free films. The structures, the distances and the work before the sides relax are that interface's. The ceramic's surface energy is that of a slab with the lower of those two reconstructions on both sides, by r²SCAN+rVV10, with its own PAW datasets and a smooth cutoff centred on 510 eV. Each material's crystal, the ceramic's surface energy and the metal's were calculated once beforehand, and aren't among this design's timed runs. The crystals are from the DFT code, and a surface energy whose method isn't given above is from the DFT code.", "check_against_measurements": {"summary": "This method failed its check. The work of adhesion was compared with published wetting, mostly read at second hand. Nearly all is of liquid drops, whose works were divided by 0.78, the median ratio of the liquids' measured tensions to the calculated surface energies. On 27 pairs, changes were 0.65 J/m² off, where 0.45 was allowed and predicting none gives 0.61, and the values were 0.7 J/m² too high on average, perhaps because the measured faces were oxidised. Changes of metal on one crystal were 0.44 off, against 0.70, and changes of crystal 0.92, against 0.36. The angle was not scored, and the height and the barrier are unchecked. Only six of the listed crystals were compared, and no film of Sb, Bi or a compound.", "properties": {}}, "caution": "Some of these results are doubtful; see the notes after them.", "work_of_adhesion_J_per_m2": 2.34, "work_to_part_J_per_m2": 2.34, "work_to_part_before_sides_relax_J_per_m2": 4.03, "work_to_part_by_PET_MAD_J_per_m2": null, "given_back_as_sides_relax_J_per_m2": null, "contact_angle_degrees": 83, "metal_surface_energy_J_per_m2": 2.1, "ceramic_surface_energy_mean_of_both_faces_J_per_m2": 2.9, "first_layer_above_highest_ceramic_atom_angstrom": 1.58, "first_layer_to_nearest_ceramic_atom": {"Pd–Si": {"least_angstrom": 2.32, "mean_angstrom": 2.52, "film_atoms": 6, "film_atoms_near_the_least": 5, "near_means_within_angstrom": 0.35}, "Pd–N": {"least_angstrom": 2.02, "mean_angstrom": 2.52, "film_atoms": 6, "film_atoms_near_the_least": 2, "near_means_within_angstrom": 0.35}}, "in_the_top_angstrom_of_a_cell_of_the_bare_face": "5 N and 3 Si, for the reconstruction under the film", "area_angstrom2": 43.5, "film_principal_strains": [0.0201, -0.0622], "angle_as_laid_between_film_shortest_in_plane_bond_and_face_shortest_repeat_degrees": 0.0, "k_mesh": [5, 3, 1], "electron_barrier_with_HSE06_edges_eV": 4.31, "ceramic_HSE06_gap_on_its_mesh_eV": 6.14, "barrier_range_over_the_middle_atoms_eV": 0.54, "barrier_definition": "The bulk's HSE06 conduction edge, lined up on the electrostatic potential at the slab's middle atoms, less the slab's r²SCAN+rVV10 Fermi level. The range is the span of those atoms' line-ups. That span is between single sites of a thin, relaxed slab, and isn't the mean's error. In 173 test designs the innermost atoms alone moved the mean by at most about 0.25 eV.", "crystals": ["Si₃N₄ is indexed in P31c, with a = 7.742 Å, c = 5.614 Å, as DFT relaxed it. It started from the Materials Project's entry mp-2245, which PET-MAD relaxed first."], "structure_relaxed_by_PET_MAD": {"cell_angstrom": [[0.0, 5.614, 0.0], [-7.742, 0.0, 0.0], [0.0, 0.0, 30.925]], "elements": ["Si", "Si", "N", "N", "N", "N", "N", "Si", "Si", "Si", "Si", "N", "N", "N", "N", "N", "N", "Si", "Si", "Si", "Si", "N", "N", "N", "N", "N", "Si", "Si", "Si", "Si", "N", "N", "N", "N", "N", "Si", "Si", "Si", "Si", "N", "N", "N", "N", "N", "N", "Si", "Si", "Si", "Si", "N", "N", "N", "N", "N", "Si", "Si", "Pd", "Pd", "Pd", "Pd", "Pd", "Pd", "Pd", "Pd", "Pd", "Pd", "Pd", "Pd", "Pd", "Pd", "Pd", "Pd", "Pd", "Pd", "Pd", "Pd", "Pd", "Pd", "Pd", "Pd"], "positions_angstrom": [[-2.397, 2.64, 6.534], [-4.316, 4.49, 6.71], [-6.486, 2.674, 5.5], [-5.366, 0.078, 5.989], [-3.924, 2.968, 5.928], [-1.309, 1.409, 6.053], [-1.311, 3.94, 6.152], [-0.106, 2.694, 6.346], [-1.415, 5.501, 6.854], [-6.213, 0.022, 7.577], [-5.227, 1.82, 6.013], [-3.04, 5.444, 7.486], [-5.354, 4.26, 8.086], [-0.1, 5.583, 8.052], [-7.652, 2.735, 8.14], [-5.274, 1.491, 8.033], [-2.644, 2.432, 8.268], [-3.626, 1.061, 8.594], [-6.079, 2.876, 8.725], [-1.23, 2.677, 9.21], [-0.337, 5.523, 9.775], [-1.194, 1.302, 10.279], [-1.208, 4.09, 10.213], [-3.872, 0.802, 10.279], [-6.017, 2.644, 10.432], [-6.566, 5.425, 10.652], [-5.442, 1.1, 10.974], [-2.522, 1.1, 11.358], [-6.393, 3.907, 11.523], [-1.589, 3.883, 11.898], [-2.736, 2.615, 12.205], [-2.225, 5.41, 12.45], [-7.75, 3.573, 12.543], [-5.07, 1.307, 12.66], [-5.115, 4.12, 12.684], [-4.208, 2.738, 13.143], [-5.17, 5.537, 13.673], [-2.26, 5.551, 14.172], [-7.544, 3.906, 14.229], [-6.729, 5.442, 14.395], [-1.449, 4.134, 14.733], [-3.86, 5.566, 14.809], [-3.942, 2.769, 14.873], [-1.437, 1.35, 14.686], [-6.762, 2.64, 15.139], [-7.554, 1.097, 15.215], [-2.269, 2.745, 15.349], [-5.275, 2.759, 16.049], [-4.095, 5.557, 16.528], [-5.151, 1.263, 16.973], [-5.272, 4.299, 16.923], [-0.014, 0.465, 16.809], [-2.049, 2.5, 17.004], [-2.697, 5.416, 17.504], [-1.461, 1.0, 17.576], [-6.359, 5.575, 17.661], [-5.456, 1.37, 19.305], [-2.902, 1.107, 19.5], [-8.033, 1.588, 19.506], [-5.022, 4.129, 19.299], [-2.409, 3.65, 18.627], [-7.705, 4.437, 19.363], [-6.6, 2.9, 21.427], [-4.037, 2.666, 21.401], [-1.494, 2.885, 21.423], [-6.583, 0.09, 21.446], [-4.036, -0.184, 21.48], [-1.444, -0.019, 21.464], [-5.322, 1.39, 23.479], [-2.742, 1.39, 23.479], [-7.903, 1.39, 23.479], [-5.322, 4.197, 23.479], [-2.742, 4.197, 23.479], [-7.903, 4.197, 23.479], [-6.613, 2.794, 25.425], [-4.032, 2.794, 25.425], [-1.451, 2.794, 25.425], [-6.613, -0.013, 25.425], [-4.032, -0.013, 25.425], [-1.451, -0.013, 25.425]]}, "structure_relaxed_by_DFT": {"cell_angstrom": [[0.0, 5.614, 0.0], [-7.742, 0.0, 0.0], [0.0, 0.0, 30.925]], "elements": ["Si", "Si", "N", "N", "N", "N", "N", "Si", "Si", "Si", "Si", "N", "N", "N", "N", "N", "N", "Si", "Si", "Si", "Si", "N", "N", "N", "N", "N", "Si", "Si", "Si", "Si", "N", "N", "N", "N", "N", "Si", "Si", "Si", "Si", "N", "N", "N", "N", "N", "N", "Si", "Si", "Si", "Si", "N", "N", "N", "N", "N", "Si", "Si", "Pd", "Pd", "Pd", "Pd", "Pd", "Pd", "Pd", "Pd", "Pd", "Pd", "Pd", "Pd", "Pd", "Pd", "Pd", "Pd", "Pd", "Pd", "Pd", "Pd", "Pd", "Pd", "Pd", "Pd"], "positions_angstrom": [[-2.397, 2.64, 6.534], [-4.316, 4.49, 6.71], [-6.486, 2.674, 5.5], [-5.366, 0.078, 5.989], [-3.924, 2.968, 5.928], [-1.309, 1.409, 6.053], [-1.311, 3.94, 6.152], [-0.106, 2.694, 6.346], [-1.415, 5.501, 6.854], [-6.213, 0.022, 7.577], [-5.227, 1.82, 6.013], [-3.04, 5.444, 7.486], [-5.354, 4.26, 8.086], [-0.1, 5.583, 8.052], [-7.652, 2.735, 8.14], [-5.274, 1.491, 8.033], [-2.644, 2.432, 8.268], [-3.626, 1.061, 8.594], [-6.079, 2.876, 8.725], [-1.23, 2.677, 9.21], [-0.337, 5.523, 9.775], [-1.194, 1.302, 10.279], [-1.208, 4.09, 10.213], [-3.872, 0.802, 10.279], [-6.017, 2.644, 10.432], [-6.566, 5.425, 10.652], [-5.442, 1.1, 10.974], [-2.522, 1.1, 11.358], [-6.393, 3.907, 11.523], [-1.591, 3.884, 11.898], [-2.735, 2.615, 12.206], [-2.234, 5.409, 12.45], [-7.751, 3.585, 12.544], [-5.069, 1.308, 12.659], [-5.114, 4.12, 12.685], [-4.207, 2.738, 13.143], [-5.17, 5.539, 13.668], [-2.26, 5.555, 14.17], [-7.545, 3.916, 14.227], [-6.727, 5.45, 14.392], [-1.448, 4.142, 14.733], [-3.862, 5.577, 14.806], [-3.94, 2.778, 14.878], [-1.436, 1.358, 14.672], [-6.762, 2.649, 15.138], [-7.555, 1.107, 15.2], [-2.262, 2.751, 15.345], [-5.279, 2.776, 16.05], [-4.113, 5.577, 16.524], [-5.162, 1.282, 16.98], [-5.282, 4.315, 16.918], [-0.023, 0.465, 16.785], [-2.021, 2.506, 16.999], [-2.724, 5.449, 17.525], [-1.453, 1.004, 17.583], [-6.395, 5.568, 17.677], [-5.424, 1.434, 19.258], [-2.885, 1.169, 19.498], [-8.0, 1.487, 19.51], [-5.066, 4.205, 19.322], [-2.477, 3.659, 18.591], [-7.748, 4.326, 19.34], [-6.591, 2.838, 21.403], [-4.025, 2.734, 21.386], [-1.478, 2.861, 21.369], [-6.582, 0.023, 21.393], [-4.029, -0.115, 21.452], [-1.447, -0.052, 21.427], [-5.316, 1.382, 23.417], [-2.735, 1.382, 23.417], [-7.896, 1.382, 23.417], [-5.316, 4.19, 23.417], [-2.735, 4.19, 23.417], [-7.896, 4.19, 23.417], [-6.606, 2.786, 25.363], [-4.025, 2.786, 25.363], [-1.445, 2.786, 25.363], [-6.606, -0.021, 25.363], [-4.025, -0.021, 25.363], [-1.445, -0.021, 25.363]]}, "notes_on_the_results": {"warnings": ["The film lies on a reconstruction that, when bare, is 0.28 J/m² above the other. The work to part assumes that the face has time to rebuild as it's bared, and would be 2.62 J/m² if it hadn't. A film that is laid cold may stay on the lower reconstruction, where it takes 1.77 J/m² to part.", "The face's reconstructions come from short searches, so the film or the bare face may prefer yet another."], "why_null": "work_to_part_by_PET_MAD_J_per_m2 and given_back_as_sides_relax_J_per_m2 weren't calculated for the slabs that give the work to part."}, "run_times": ["search of a film's placings with PET-MAD (80 atoms): 79 s on 16 vCPUs (AMD EPYC).", "r²SCAN+rVV10 relaxation of a slab, 5 runs (24 to 80 atoms): 44 to 306 s each on 16 vCPUs (AMD EPYC, Intel Xeon).", "r²SCAN+rVV10 single point of a bare slab, 2 runs (56 atoms): 17 s each on 16 vCPUs (Intel Xeon).", "r²SCAN+rVV10 single point of a bare film in the DFT code, 2 runs (24 atoms): 27 to 34 s each on 16 vCPUs (Intel Xeon).", "r²SCAN+rVV10 single point of a joined cell, 2 runs (80 atoms): 41 to 103 s each on 16 vCPUs (AMD EPYC, Intel Xeon).", "r²SCAN+rVV10 single point of a crystal (28 atoms): 23 s on 16 vCPUs (Intel Xeon).", "HSE06 single point of a crystal (28 atoms): 81 s on 16 vCPUs (Intel Xeon).", "search of a film's placings with PET-MAD (80 atoms): 96 s on 16 vCPUs (Intel Xeon).", "r²SCAN+rVV10 relaxation of a joined cell (80 atoms): 143 s on 16 vCPUs (Intel Xeon).", "r²SCAN+rVV10 relaxation of a bare slab, 2 runs (56 atoms): 50 to 257 s each on 16 vCPUs (Intel Xeon).", "r²SCAN+rVV10 relaxation of a bare film in the DFT code, 2 runs (24 atoms): 126 to 241 s each on 16 vCPUs (Intel Xeon)."]}